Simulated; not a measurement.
{"formula": "CuScSnSe2S", "space_group": "Cmcm", "property": "band gap under pressure", "method": {"name": "r²SCAN, from cells of slightly less and more volume with the shape and atoms relaxed, at 0 K", "program": "dft", "known_error": "In our tests of r²SCAN on nine mostly stiff crystals without moments, the gap's dE/d ln V was on average 1.0 eV from the measured one and its dE/dP 7 meV per GPa, though a soft crystal's error per GPa can be many times that."}, "notes": ["The slopes leave out spin–orbit coupling, which can change them.", "The remaining notes are on the crystal's structure and ground state.", "r²SCAN puts Cu's and Ag's filled d levels too high, so such a compound's gap is typically 0.6 to 1.1 eV too narrow, and can close."], "caution": "Some of these results are doubtful; see the notes after them.", "structure": {"cell": {"a": 3.887, "b": 13.186, "c": 9.775}, "sites": [["Cu", "4c", 0, 0.4755, 0.25], ["Sc", "4a", 0, 0, 0], ["Sn", "4c", 0, 0.7403, 0.25], ["Se", "8f", 0, 0.3604, 0.0574], ["S", "4c", 0, 0.0724, 0.25]], "relaxed_in": "r²SCAN", "starting_structure": "a calculated one from the Open Quantum Materials Database"}, "values": {"gap_slope_with_pressure_meV_per_GPa": -41.5, "gap_slope_with_log_volume_eV": 2.69, "least_direct_gap_slope_with_log_volume_eV": 2.5, "hydrostatic_bulk_modulus_GPa": 64.7}, "ground_state": {"method": "r²SCAN", "program": "dft", "energy_above_hull_meV_per_atom": 61, "band_gap_eV": 1.09, "band_gap_with_spin_orbit_eV": 1.04, "magnetic_order": "none"}, "notes_on_the_results": {"notes": ["With 2% less and more volume (steps of 0.02 in ln V), and the shape and atoms relaxed, the pressure changes by +1.36 and −1.23 GPa, which is a bulk modulus of 64.7 GPa. Each 1% of volume changes a by 0.31%, b by 0.35% and c by 0.35%.", "The r²SCAN gap changes by −55 meV when squeezed and by +53 meV when stretched, so dE/d ln V is 2.69 eV and dE/dP is −41.5 meV per GPa.", "The least direct gap changes by −48 meV when squeezed and by +52 meV when stretched, so its dE/d ln V is 2.50 eV and its dE/dP is −38.6 meV per GPa.", "A small strain leads to a lower energy, so the structure may be unstable, and these results are for it with its symmetry kept."]}, "run_times": {"this_property": ["r²SCAN relaxation in a fixed cell, 6 runs (12 atoms, 160 k-points): from 12 s (2 steps) to 20 s (6 steps) on 16 vCPUs, summing to 91 s.", "r²SCAN single point with band energies, 3 runs (12 atoms, 48 k-points, bands at 29 k-points): 19 to 25 s each on 4 vCPUs (Intel Xeon), summing to 64 s.", "Together these used 29 vCPU-minutes."]}}